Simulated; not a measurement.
{"step": "Al(N(CH3)2)Cl* → Al(N(CH3)2)* + Cl*", "face": "Al₃Sc(111)", "about": "Part of a network of reactions for the thermal atomic layer deposition of Al3Sc on itself. The slab was cut from the crystal at rev-vdW-DF2's lattice (a = 4.094 Å), and is 7.3 Å thick, with its lowest 50% of atoms held and Al and Sc outermost. In rev-vdW-DF2 it had the lowest surface energy of 9 endings of 5 low-index faces that aren't polar, each in its smallest cell, at chemical potentials midway between those of the film's equilibria with its two neighbouring solids. In rev-vdW-DF2's tests of this slab with Cl, CO and an adatom, a finer k-mesh than the energies' moved an energy of adsorption by up to 0.03 eV (2.3%), a wider cell (where the site was the same) by 0.04 eV (2.8%), and more held layers by 0.11 eV (7.6%), where the percentages are of those energies' mean size.", "method": "Plane-wave PAW DFT in our DFT code. rev-vdW-DF2 made the structures and vibrations, from starts that learned potentials proposed, and r²SCAN+rVV10, optB88-vdW and RPBE are single points on those structures. optB88-vdW is close kin to rev-vdW-DF2, so their agreement shows little, and RPBE has no dispersion, so it binds large fragments too weakly. A star marks what is adsorbed. Each fragment is alone in its cell on a clean face, where a film that grows is crowded and rough. Energies are electronic, with no zero-point energy unless they say so. The slab is Al48Sc16, with its lowest 32 atoms held, in a cell of 1.16 nm² by 25 Å, with a dipole correction. Its k-mesh is 2×2 shifted for structures and 3×3 shifted for energies, which are extrapolated from a Gaussian smearing of 0.2 eV. Each energy had a search for lower electronic states. rev-vdW-DF2's also tested for a magnet, and the other methods have spin only where it found one. Wavenumbers are with the slab held still, so by the reduced mass the stretch of a bond to one of its atoms is too low, by up to about half where that atom is much the lighter. Reactants and products are each at their lowest found, and apart, from runs that aren't among those timed here. Atoms count as bonded within 1.22 times the sum of their covalent radii plus 0.1 Å, and hollows of different stacking aren't told apart.", "search": "The learned potential PET-MAD began 18 scans and 40 guesses with the bonds half made, and refined the lowest, which it also tried at 24 other places. Another learned potential climbed from 32 copies of the lowest tops. DFT tried 4 of the lowest paths, and a lower one may exist. Moves between sites and conformers are taken to be faster than the step. One calculator jumped between all these structures, which is the likely cause of any warning on its trajectory's energy.", "known_errors": ["Against 15 barriers of small molecules on Ru, Rh, Ir and NiAl, derived from measurements (three are those of functionals that match molecular beams, one of them RPBE), the mean absolute error was 0.41 eV (46% of the mean size) in rev-vdW-DF2, 0.50 (55%) in r²SCAN+rVV10, 0.35 (39%) in optB88-vdW and 0.16 (18%) in RPBE. On average rev-vdW-DF2 put the 7 from the gas 0.56 eV (77%) too low, the 5 splittings on the surface 0.29 eV (31%) too low and the 3 recombinations 0.28 eV (22%) too high. In rev-vdW-DF2, 29 differences between them of over 0.2 eV (0.87 on average) were 58% off, and 86% had the right sign. So rev-vdW-DF2 missed our pass mark (0.2 eV and 25%, with differences under 50% off and 85% right in sign). RPBE met it. Trends between faces are barely tested. No measured case had a halogen, a precursor or a large ligand, or was on Mo or a silicide.", "In all 26 whole reactions that were checked against tabulated enthalpies (of metal halides, carbonyls and RuO₄), all four methods put the way from the gaseous precursor to the film too far uphill, by a mean 1.6 to 1.9 eV a molecule (47% to 57% of the mean size). Their spread doesn't show this error, and how it's shared among the steps is unknown.", "A random 162 steps were searched again on PET-MAD alone, about three times as hard and from another seed. In rev-vdW-DF2 its top was over 0.1 eV lower (about 14% of a typical barrier) in 24, and that much higher in 11. Only 10 of the lower ones were converged saddles that lead to the products, and those were at most 0.5 eV lower.", "As a test of the program alone, VASP made r²SCAN+rVV10 single points on the same structures for 1099 steps of smaller fragments without spin. Its barriers differed from our DFT code's by a mean 0.004 eV (0.6% of their mean size), and by at most 0.03."], "outcome": "The top is a saddle that was converged on DFT's forces, with a negative curvature along its mode. DFT relaxations from its two sides gave the structures before and after it. Those could stop at 0.05 eV/Å, so either may be a shelf and no true minimum.", "top_above_the_reactants_eV": {"rev-vdW-DF2": 0.47, "r²SCAN+rVV10": 0.49, "optB88-vdW": 0.48, "RPBE": 0.25, "range": "0.24 eV, 57% of their mean size (0.02 eV without RPBE)"}, "reaction_energy_eV": {"rev-vdW-DF2": 0.28, "r²SCAN+rVV10": 0.23, "optB88-vdW": 0.32, "RPBE": 0.06, "range": "0.26 eV, 117% of their mean size (0.09 eV without RPBE)", "signs": "agree"}, "rates": {"about": "By transition-state theory, at kT/h over the highest in free energy of the top and the two sides, with no tunnelling, diffusion or count of equivalent paths. Where two fragments meet, a constant is per site, and is to be multiplied by both coverages. The adsorbate's atoms vibrate harmonically on a rigid slab, with imaginary modes and those under 50 cm⁻¹ raised to that, which understates the entropy of what is loosely bound.", "°C": [200, 300, 400], "forward": {"rev-vdW-DF2_zero_point_change_to_the_top_eV": -0.03, "rev-vdW-DF2_prefactor_over_the_top_at_300_°C_per_s": "3.8e+13", "log10_rate_constant_per_s": {"rev-vdW-DF2": [8.9, 9.7, 10.3], "r²SCAN+rVV10": [8.6, 9.5, 10.2], "optB88-vdW": [8.8, 9.7, 10.3], "RPBE": [11.2, 11.7, 12.0], "range": [2.6, 2.2, 1.8], "range_without_RPBE": [0.3, 0.2, 0.1]}}, "backward": {"rev-vdW-DF2_zero_point_change_to_the_top_eV": 0.0, "rev-vdW-DF2_prefactor_over_the_top_at_300_°C_per_s": "3.7e+12", "log10_rate_constant_per_s": {"rev-vdW-DF2": [10.6, 11.0, 11.2], "r²SCAN+rVV10": [9.8, 10.3, 10.7], "optB88-vdW": [11.0, 11.2, 11.5], "RPBE": [10.6, 10.9, 11.2], "range": [1.2, 0.9, 0.8], "range_without_RPBE": [1.2, 0.9, 0.8]}}}, "in_rev-vdW-DF2": {"apart": {"Al(N(CH3)2)Cl*": "Al to 2 Al and 1 Sc; N to 1 Sc", "Al(N(CH3)2)*": "Al to 3 Al", "Cl*": "Cl to 1 Al and 1 Sc"}, "along_the_path": {"before": {"eV_against_the_top_on_the_structures_mesh": -0.29, "parting_Al1–Cl11_Å": 2.26, "bonded": "Al to 2 Al and 1 Sc; Cl to 1 Sc"}, "top": {"eV_against_the_top_on_the_structures_mesh": 0.0, "parting_Al1–Cl11_Å": 3.15, "bonded": "Al to 3 Al and 1 Sc; Cl to 1 Sc"}, "after": {"eV_against_the_top_on_the_structures_mesh": -0.16, "parting_Al1–Cl11_Å": 4.36, "bonded": "Al to 3 Al; Cl to 2 Al and 1 Sc"}}, "at_the_top": {"bonds_to_the_slab_Å": {"Al1–Al(s)": [2.59, 2.61, 2.81], "Al1–Sc(s)": [3.39], "Cl11–Sc(s)": [2.38]}, "own_bonds_Å": {"Al1–N6": 1.79, "C2–N6": 1.45, "N6–C7": 1.45}, "bader_charge_e": -0.61, "bader_charges_e": {"Al1": 0.83, "C2": 0.36, "N6": -1.42, "C7": 0.36, "Cl11": -0.7}, "work_function_eV": {"clean": 4.43, "with_it": 4.51}, "d_band_centre_of_the_bonded_atoms_when_clean_eV": 1.95, "largest_move_of_a_slab_atom_Å": 0.35, "wavenumbers_cm-1": "60i 23 40 41 56 79 127 146 169 223 235 261 273 366 634 969 1052 1072 1114 1157 1254 1395 1413 1419 1424 1446 1466 2863 2872 2896 2906 2961 3002", "structure_Å": "Al1 0.00 0.00 1.84; C2 -0.88 1.47 4.12; H3 -1.87 1.33 4.59; H4 -0.99 2.22 3.32; H5 -0.20 1.89 4.89; N6 -0.36 0.22 3.58; C7 -0.21 -0.81 4.59; H8 0.51 -0.51 5.38; H9 0.17 -1.74 4.14; H10 -1.18 -1.03 5.09; Cl11 2.66 -1.55 2.53; Sc(s) 2.52 -1.51 0.16; Al(s) -0.38 -1.65 -0.15; Al(s) -1.82 0.99 -0.05; Al(s) 1.20 1.08 -0.18"}}, "run_times": ["a search for a fragment's poses with the learned potential PET-MAD (75 atoms): 410 s on 16 vCPUs (AMD EPYC).", "a search for a step's saddles with the learned potential PET-MAD (75 atoms): 717 s on 16 vCPUs (AMD EPYC).", "rev-vdW-DF2 search for a saddle and its ends in our DFT code, with the learned potential PET-MAD choosing the steps, 2 runs (75 atoms): 248 to 659 s each on 16 vCPUs (AMD EPYC).", "rev-vdW-DF2 relaxation of a slab in our DFT code (64 atoms): 17 s on 16 vCPUs (AMD EPYC).", "rev-vdW-DF2 single point on a slab in our DFT code, with a search for lower electronic states, 3 runs (64 to 75 atoms): 14 to 164 s each on 16 vCPUs (AMD EPYC).", "r²SCAN+rVV10 single point on a slab in our DFT code, with a search for lower electronic states, 2 runs (64 to 75 atoms): 59 to 77 s each on 16 vCPUs (AMD EPYC).", "optB88-vdW single point on a slab in our DFT code, with a search for lower electronic states, 2 runs (64 to 75 atoms): 23 to 48 s each on 16 vCPUs (AMD EPYC).", "RPBE single point on a slab in our DFT code, with a search for lower electronic states, 2 runs (64 to 75 atoms): 12 to 28 s each on 16 vCPUs (AMD EPYC, Intel Xeon).", "searches for saddles and their ends with a learned potential, and not DFT (75 atoms): 42 s on one shared H100.", "rev-vdW-DF2 force constants of an adsorbate by finite differences in our DFT code, 2 runs (75 atoms): 313 to 321 s each on 16 vCPUs (AMD EPYC)."]}